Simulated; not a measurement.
{"formula": "Cu3CrF8", "space_group": "C2", "property": "Bader charges", "method": {"name": "r²SCAN+U (U = 3 eV on Cu and 1 eV on Cr), with Bader's analysis of the density", "program": "our DFT code", "known_error": "In our tests on over 100 crystals, our DFT code's and VASP's mean charges of an element differed by 0.01 e in the median, and by about 0.3 e at most, in perchlorates, where our DFT code's match a calculation with all the electrons."}, "notes": ["Sites are numbered by element in the order of the structure's list, and are given only where an element's atoms differ by 0.05 e or more.", "A Bader charge is not an oxidation state: in a salt it's usually smaller, and in an alloy it also counts how the atoms share the space.", "Our own script averages the atoms' charges, and gives any maximum of the density on a bond between two like atoms of a non-metal or metalloid to those atoms.", "Electrons between the atoms, as in an electride, count as an atom's unless the density has a maximum there.", "The remaining notes are on the crystal's structure and ground state.", "r²SCAN+U can choose the wrong magnetic order, or give one to a crystal that really has none.", "With a U, an order of the d orbitals can distort a crystal far more than it really does."], "caution": "The crystal's structure or ground state is in some doubt; see the notes after the results.", "values": {"mean_charges_e": {"Cu": 1.24, "Cr": 2.04, "F": -0.72}, "charges_of_unlike_sites_e": {"Cu1": 1.41, "Cu2": 1.16}, "mean_basin_volumes_Å3": {"Cu": 10.9, "Cr": 7.4, "F": 14.3}}, "structure": {"cell": {"a": 5.307, "b": 9.713, "c": 6.045, "beta": 92.67}, "sites": [["Cu", "2a", 0, 0, 0], ["Cu", "4c", 0.2427, 0.2512, 0.7555], ["Cr", "2b", 0, 0.9897, 0.5], ["F", "2a", 0, 0.1966, 0], ["F", "2a", 0, 0.8003, 0], ["F", "2b", 0, 0.1902, 0.5], ["F", "2b", 0, 0.7928, 0.5], ["F", "4c", 0.2256, 0.004, 0.756], ["F", "4c", 0.2402, 0.4776, 0.7031]], "relaxed_in": "r²SCAN+U (U = 3 eV on Cu and 1 eV on Cr)", "starting_structure": "a calculated one from the Alexandria database"}, "ground_state": {"method": "r²SCAN+U", "program": "our DFT code", "energy_above_hull_meV_per_atom": 103, "magnetic_order": "antiferromagnetic", "kind_of_order_is_decided_in_this_method": false}, "notes_on_the_results": {"notes": ["The remaining notes are on the crystal's structure and ground state.", "The crystal's relaxation began in space group C222 with 12 atoms in the primitive cell, and didn't keep that symmetry.", "The lowest calculated mixture of competing phases rests on the fitted energy of Cu, with which that metal's compounds are usually off by 0.1 eV for each of its atoms, and seldom by over 0.3. Alloys and other metal-rich compounds of Cu are left out in r²SCAN+U, and one of them might lower the mixture.", "The magnetic order is undecided, since the lowest states are too close to rank with confidence.", "The pattern of the opposed spins is in doubt, since the order that was lowest in rougher runs seems to lack a change of structure by which the ground state gained.", "The crystal comes out as a metal with its U, which suits insulators: a U favours moments, and an order of charges or orbitals that would open a gap can be missed."]}, "run_times": {"this_property": ["Our DFT code, r²SCAN+U single point with Bader charges (24 atoms, 288 k-points, spin-polarised): 2.0 min on 16 vCPUs (AMD EPYC)."]}}